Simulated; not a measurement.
{"formula": "CrRhPt", "space_group": "I4mm", "property": "optical response and colour of a metal", "method": {"name": "r²SCAN", "program": "dft", "known_error": "In our tests on 21 metals, its reflectance near 633 nm missed the measured one by 4 percentage points in the median, but by 19 to 28 in copper, TiN and AuAl₂, and in an earlier test by 38 in VN."}, "notes": ["The spectrum is that of independent particles, without local fields or spin–orbit coupling. The free electrons' damping isn't calculated, but taken as 0.1 eV. The transitions between bands are smeared by 0.1 eV, and their lifetimes, which would smooth peaks and dips, are left out.", "A reflectance is a flat surface's at normal incidence, and the colour is that of its mirror reflection in daylight. They and ε are means over polarisations. The film is free-standing and has that mean ε, and the sunlight is AM1.5G. The sphere is far smaller than the wavelength, and a value for a range is a mean over photon energy. The dip is the lowest clear local minimum from 390 to 750 nm, and its place is only rough.", "These are the figures of the magnetic order that is given, and can change much with that order. The plasma energy and colour can be far off if the moments are false.", "The lowest plasmon is taken as the first energy at which ε₁ rises through zero with an ε₂ under 2, or under 5 if that zero is sharp.", "The remaining notes are on the crystal's structure and ground state.", "r²SCAN puts the magnetic metals Cr, Fe and Co too low in energy beside many of their compounds, so one that has been made can seem unstable, most of all where that element is among its competing phases.", "r²SCAN can give a metal moments that are too large, or that the real one lacks, and can choose the wrong order.", "r²SCAN's large moments on Cr made several metals' volumes over 5% too large in our tests."], "caution": "The crystal's structure or ground state is in some doubt; see the notes after the results.", "values": {"unscreened_plasma_energy_of_free_electrons_eV": 4.8, "polarisation_of_plasmon_and_onset": "across c", "lowest_plasmon_eV": null, "interband_onset_eV": null, "reflectance_percent": {"450 nm": 65, "550 nm": 66, "633 nm": 68, "650 nm": 68}, "permittivity_at_633_nm": {"ε1": -10, "ε2": 34}, "dip_in_reflectance": {"wavelength_nm": 420, "reflectance_percent": 63}, "interband_ε2": {"0.5 eV": 114, "0.75 eV": 88, "1 eV": 73, "1.25 eV": 60, "1.5 eV": 50, "2 eV": 33, "3 eV": 23, "5 eV": 5.6}, "plasmonic_quality_−ε1/ε2_at_633_nm": 0.3, "colour_CIELAB": {"L*": 85, "a*": 0, "b*": 1, "C*": 1}, "sunlight_absorbed_by_an_opaque_piece_percent": 30, "daylight_through_a_10_nm_film_percent": 12, "width_of_hyperbolic_range_eV": null, "absorption_of_a_small_sphere_in_water_um2_per_um3": {"400 to 700 nm": 9.2, "700 to 1350 nm": 2.5}, "mean_interband_ε2_from_800_to_2500_nm": 74}, "structure": {"cell": {"a": 2.712, "c": 11.404}, "sites": [["Cr", "2a", 0, 0, 0], ["Rh", "2a", 0, 0, 0.3445], ["Pt", "2a", 0, 0, 0.664]], "relaxed_in": "r²SCAN", "starting_structure": "a calculated one from the Alexandria database"}, "ground_state": {"method": "r²SCAN", "program": "dft", "energy_above_hull_meV_per_atom": 33, "magnetic_order": "antiferromagnetic"}, "notes_on_the_results": {"notes": ["The free electrons' plasma energy is 4.80 eV (5.4 across c and 3.3 along c). The plasmon is given for light polarised across c, where the crystal conducts best. That polarisation's ε₁ first rises through zero at 10.31 eV, but with an ε₂ of 2.2 that is too damped to count as a plasmon. With such a loss a zero counts only if its width is under a fifth of its energy, and this one's width is 8.06 eV. That polarisation has no plasmon up to 24 eV.", "For light polarised across c, the ε₂ of the transitions between bands is already over 1 at 0.3 eV, the lowest energy that is looked at, so no onset is given.", "At 633 nm, depending on the polarisation, the reflectance runs from 67 to 69%, a contrast of 3 points by the unrounded values.", "The absorption of a small sphere of it in water has no strong, clear peak between 0.5 and 5 eV, but rises to 86 μm² per μm³ by 5 eV. The sphere's plasmon needs ε₁ near −3.5 and a small ε₂.", "From 0.35 eV to 1.47 eV, ε₁ is negative for one polarisation and positive for another. But to count as hyperbolic it has to be larger in size than ε₂ in both, and no such range is 0.05 eV wide. Within that stretch it comes nearest at 0.80 eV, where ε is −31 + 97i across c and 24 + 74i along c.", "The order of its spins splits polarisations that the structure makes alike, so its contrast between polarisations and any hyperbolic range may owe something to that order, and aren't given as values.", "The remaining notes are on the crystal's structure and ground state.", "Another structure of this formula, one from our own calculations in space group Cmcm, lies 14 meV per atom below the crystal."]}, "run_times": {"this_property": ["r²SCAN single point with independent-particle optics (6 atoms, 972 k-points, 107 bands, k·p interpolation between the k-points, spin-polarised): 7.0 min on 4 vCPUs (Intel Xeon)."]}}